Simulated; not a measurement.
{"material": "amorphous SiO₂/largely crystalline HfO₂ with an oxide layer of 50% Ca and 50% Nb, at 3.6×10¹⁴ cations/cm²", "family": "thinner and thicker dipole layers between amorphous silica and largely crystalline hafnia", "design": {"dopant": "Ca", "codopant": "Nb", "share": 50, "cations": 4}, "added_cations_1e14_per_cm2": {"Ca": 1.81, "Nb": 1.81}, "method": "Learned potentials made this structure. NEP89 quenched the two films, and PET-MAD relaxed them, and then, with every mass set to 25 u, melted the middle of the stack at 5000 K, held it at 3200 K for 4.5 ps, cooled it to 1400 K in 9 ps and then to 100 K, and relaxed it. r²SCAN at 500 eV (PAW, Γ point, dipole correction) then relaxed it for up to 12 steps, towards 0.12 eV/Å. Atoms tagged 0 stayed where the potentials put them, and those tagged 2 moved as one body. The undoped stacks' and crystalline oxides' values were calculated beforehand in the DFT code, with the same PAW files. A threshold shift is the vacuum step of a blank, which is the same stack with a layer of HfO₂, less this stack's. The blank's layer has as many cations as this one. What HSE06 adds to the blank is taken from a blank with eight. No cell was tested for whether bonds still join the silica to the hafnia.", "check_against_measurements": "At this dose the method failed its check. With La, Al and Y, mean shifts from the blank were 0.165 V off, where predicting no shift gives 0.166, though the three came out in the measured order. From the stack with no layer, which wasn't the check's zero, they were 0.05 V off. The measured values were interpolated or scaled from other doses, and the other elements and quantities are unchecked at this one. No measured shift was compared for Ca. No measured shift was compared for Nb.", "limits": "There is no silicon channel, gate metal or fixed charge, and the layer was put at the interface by hand. The potentials have no explicit long-range electrostatics. PET-MAD's energies favour large dipoles more than r²SCAN's do, so it probably exaggerates differences between layers. The slab's free faces can set its gap. The melt's height is fixed by an assumed volume for each oxide, which the added thickness mostly repeats.", "note": "This is one small glass. Its step scatters from glass to glass by 0.6 to 1.2 V, depending on the layer, so only the mean of many is a prediction. A state's shares are as the DFT code divides it among the atoms, and another division would give other shares.", "zero_of_the_shifts": "The blank only adds HfO₂ to HfO₂, which should shift nothing, yet its vacuum step lies 0.21 ± 0.05 V from that of the stack with no layer, for an unknown cause. So the zero of these shifts is unsure by about that much, and those from the blank were mostly more negative than the measured ones.", "threshold_shift_of_all_cells_V": {"mean": -0.224, "standard_error": 0.067, "cells": 128, "mean_from_the_stack_with_no_layer": -0.011}, "r2SCAN": {"vacuum_step_hafnia_less_silica_eV": -1.638, "slab_gap_eV": 3.401, "highest_filled_state_shares": {"Si": 0.0, "O": 0.95, "Hf": 0.04, "Nb": 0.01, "Ca": 0.0}, "lowest_empty_state_shares": {"Si": 0.0, "O": 0.3, "Hf": 0.05, "Nb": 0.65, "Ca": 0.0}, "threshold_shift_V": -0.298, "largest_force_left_eV_per_angstrom": 0.055, "dopants": {"Ca": {"effective_coordination_number": 4.44, "oxygen_bond_angstrom": 2.36, "share_of_its_oxygens_on_Si": 0.5, "share_of_its_oxygens_on_Hf": 0.7}, "Nb": {"effective_coordination_number": 5.26, "oxygen_bond_angstrom": 1.971, "share_of_its_oxygens_on_Si": 0.09, "share_of_its_oxygens_on_Hf": 0.91}}, "Si_O_Si_bridges": 44, "oxygens_on_one_Si": 7, "O_O_bonds": 0}, "structure_from_the_learned_potentials": {"cell_angstrom": [10.5, 10.5, 28.0], "elements": "Si O O O O Si Si O O O Si O Si O O Si Si O Si Si O O O O O O O Si O O Si O O O O O O O Si O Si Si O O Si O Si O O O O Si O O O O Si O O O Si O O Si O O Si O O Si Si Si O Hf Hf O O O O O O O O Hf O Hf O O O O O Hf O Hf O Hf O O O O O Hf Hf O O Hf Hf O O O O O Hf Hf O O O O Hf Hf O O O O Hf Hf O O O O Hf Hf O O Hf Hf O Hf Hf O O O Hf O O O Nb O O Nb O Ca Ca O O", "tags": "00000101101101110010101010110010110000110110010101101101111000011010010022122212111111222121212112212111221211122211112212211211122222211221221111111111111", "positions_angstrom": [[2.89, 8.423, 5.957], [7.888, 6.806, 6.306], [8.286, 2.009, 7.284], [9.665, 8.575, 5.809], [4.387, 8.602, 5.382], [8.441, 2.303, 12.18], [6.776, 9.222, 8.839], [4.106, 3.252, 10.049], [1.997, 4.884, 15.218], [8.072, 8.752, 7.975], [1.76, 7.254, 13.421], [10.06, 4.983, 10.818], [1.938, 3.24, 7.024], [7.072, 10.363, 9.935], [8.024, 7.533, 14.627], [9.21, 6.127, 10.057], [1.843, 8.073, 8.498], [3.144, 2.26, 6.545], [0.617, 8.588, 10.961], [1.388, 6.0, 6.499], [6.333, 2.129, 10.667], [4.971, 0.527, 5.792], [4.014, 4.385, 13.328], [1.742, 9.541, 5.6], [7.766, 6.207, 10.768], [8.966, 5.626, 8.494], [1.964, 8.284, 10.07], [6.547, 7.651, 14.014], [0.643, 9.047, 7.957], [0.4, 2.81, 6.72], [0.238, 1.173, 10.332], [2.182, 4.626, 6.262], [5.211, 6.083, 11.431], [0.228, 3.557, 13.042], [7.006, 9.18, 5.547], [5.868, 2.868, 6.236], [1.496, 6.551, 8.031], [10.315, 5.756, 6.202], [4.518, 5.872, 12.896], [6.194, 7.989, 9.759], [8.16, 8.385, 6.381], [6.46, 0.602, 11.273], [9.622, 2.062, 11.143], [10.125, 0.452, 6.33], [8.85, 5.644, 6.87], [1.728, 1.806, 10.543], [0.329, 9.528, 6.42], [3.321, 6.947, 13.04], [4.987, 1.571, 8.296], [7.681, 0.889, 12.401], [0.877, 5.961, 12.955], [9.874, 1.693, 7.301], [0.148, 10.134, 10.8], [5.238, 0.102, 12.108], [2.157, 7.042, 5.522], [9.981, 7.56, 10.366], [6.453, 7.096, 11.079], [2.025, 4.326, 11.168], [1.095, 8.42, 12.486], [5.635, 9.435, 7.712], [4.702, 1.822, 6.703], [6.578, 3.609, 8.598], [3.113, 8.473, 7.574], [0.657, 4.687, 11.977], [7.925, 3.561, 12.892], [1.97, 3.516, 8.609], [2.482, 3.203, 10.104], [10.328, 1.296, 8.786], [8.047, 4.34, 6.406], [5.483, 2.681, 9.406], [7.188, 3.207, 7.128], [5.518, 9.542, 6.099], [3.559, 2.082, 20.79], [0.058, 0.612, 22.183], [1.997, 7.604, 16.922], [7.054, 2.081, 20.795], [5.303, 4.569, 22.56], [5.309, 7.01, 22.611], [5.301, 8.707, 18.893], [5.31, 9.818, 22.556], [5.402, 0.712, 18.685], [1.964, 2.328, 15.127], [8.823, 8.773, 19.051], [3.576, 10.135, 18.512], [6.83, 6.138, 16.693], [0.024, 4.823, 18.56], [0.055, 4.61, 20.603], [0.053, 7.333, 20.798], [0.063, 9.861, 20.599], [8.814, 0.735, 18.667], [1.811, 9.816, 22.554], [5.344, 7.6, 17.137], [3.556, 4.61, 20.605], [3.568, 5.011, 18.46], [0.056, 2.084, 20.797], [7.032, 4.954, 18.432], [1.826, 8.669, 18.839], [3.556, 7.331, 20.8], [8.804, 4.569, 22.559], [8.889, 5.979, 18.279], [7.061, 7.329, 20.792], [1.753, 2.064, 17.394], [8.691, 7.247, 16.51], [5.778, 6.144, 13.961], [1.81, 1.757, 22.607], [3.559, 0.611, 22.182], [5.341, 2.213, 17.288], [8.802, 7.014, 22.618], [7.204, 8.65, 17.057], [9.045, 2.664, 15.393], [8.826, 3.404, 18.857], [3.562, 9.856, 20.6], [7.057, 5.863, 22.187], [8.805, 3.199, 21.085], [7.06, 3.508, 17.017], [0.006, 0.981, 16.99], [3.689, 6.376, 16.881], [7.14, 1.032, 16.84], [7.055, 0.614, 22.186], [8.806, 8.449, 21.083], [1.749, 0.645, 18.793], [1.804, 4.566, 22.559], [8.81, 9.822, 22.551], [1.621, 5.982, 18.229], [0.119, 4.052, 15.002], [1.806, 8.447, 21.083], [5.335, 6.067, 18.718], [9.455, 5.521, 15.562], [5.262, 3.521, 18.904], [5.304, 1.762, 22.613], [5.305, 3.201, 21.085], [5.309, 8.447, 21.084], [1.8, 7.008, 22.613], [7.057, 9.859, 20.602], [0.052, 5.862, 22.188], [7.151, 10.036, 18.499], [1.871, 3.467, 18.966], [1.807, 3.199, 21.083], [3.553, 5.861, 22.19], [1.642, 7.653, 14.959], [8.804, 1.762, 22.612], [7.058, 4.607, 20.604], [10.494, 9.876, 18.453], [0.229, 3.532, 17.044], [10.435, 8.333, 16.99], [3.598, 8.891, 16.916], [8.76, 2.126, 17.201], [3.551, 1.124, 17.079], [3.605, 3.652, 16.943], [3.32, 3.569, 14.969], [5.031, 2.469, 15.18], [5.527, 0.279, 14.26], [7.278, 4.448, 14.882], [5.586, 8.566, 14.934], [6.67, 8.028, 12.414]]}, "structure_after_r2SCAN": {"cell_angstrom": [10.5, 10.5, 28.0], "elements": "Si O O O O Si Si O O O Si O Si O O Si Si O Si Si O O O O O O O Si O O Si O O O O O O O Si O Si Si O O Si O Si O O O O Si O O O O Si O O O Si O O Si O O Si O O Si Si Si O Hf Hf O O O O O O O O Hf O Hf O O O O O Hf O Hf O Hf O O O O O Hf Hf O O Hf Hf O O O O O Hf Hf O O O O Hf Hf O O O O Hf Hf O O O O Hf Hf O O Hf Hf O Hf Hf O O O Hf O O O Nb O O Nb O Ca Ca O O", "tags": "00000101101101110010101010110010110000110110010101101101111000011010010022122212111111222121212112212111221211122211112212211211122222211221221111111111111", "positions_angstrom": [[2.89, 8.423, 5.957], [7.888, 6.806, 6.306], [8.286, 2.009, 7.284], [9.665, 8.575, 5.809], [4.387, 8.602, 5.382], [8.455, 2.237, 12.096], [6.776, 9.222, 8.839], [4.136, 3.256, 10.026], [2.3, 4.714, 15.01], [8.072, 8.752, 7.975], [1.881, 7.104, 13.285], [10.128, 4.955, 10.74], [1.938, 3.24, 7.024], [7.007, 10.301, 9.995], [8.128, 7.261, 14.419], [9.269, 6.119, 10.028], [1.843, 8.073, 8.498], [3.144, 2.26, 6.545], [0.673, 8.565, 10.938], [1.388, 6.0, 6.499], [6.295, 2.067, 10.684], [4.971, 0.527, 5.792], [4.179, 4.17, 13.029], [1.742, 9.541, 5.6], [7.854, 6.185, 10.774], [8.966, 5.626, 8.494], [2.023, 8.286, 10.057], [6.643, 7.473, 13.848], [0.643, 9.047, 7.957], [0.4, 2.81, 6.72], [0.289, 1.147, 10.31], [2.182, 4.626, 6.262], [5.292, 5.943, 11.214], [0.343, 3.427, 12.885], [7.006, 9.18, 5.547], [5.868, 2.868, 6.236], [1.496, 6.551, 8.031], [10.315, 5.756, 6.202], [4.623, 5.686, 12.668], [6.229, 7.905, 9.649], [8.16, 8.385, 6.381], [6.423, 0.554, 11.348], [9.651, 2.009, 11.088], [10.125, 0.452, 6.33], [8.85, 5.644, 6.87], [1.776, 1.793, 10.525], [0.329, 9.528, 6.42], [3.391, 6.733, 12.796], [4.987, 1.571, 8.296], [7.723, 0.836, 12.352], [0.895, 5.836, 12.96], [9.874, 1.693, 7.301], [0.234, 10.116, 10.812], [5.202, 0.045, 12.189], [2.157, 7.042, 5.522], [10.041, 7.548, 10.331], [6.492, 7.019, 10.951], [2.1, 4.353, 11.103], [1.177, 8.309, 12.442], [5.635, 9.435, 7.712], [4.702, 1.822, 6.703], [6.578, 3.609, 8.598], [3.113, 8.473, 7.574], [0.71, 4.62, 11.881], [7.995, 3.563, 12.708], [1.97, 3.516, 8.609], [2.526, 3.19, 10.075], [10.328, 1.296, 8.786], [8.047, 4.34, 6.406], [5.505, 2.66, 9.409], [7.188, 3.207, 7.128], [5.518, 9.542, 6.099], [3.832, 1.926, 20.521], [0.331, 0.455, 21.914], [2.248, 7.459, 16.752], [7.327, 1.925, 20.526], [5.576, 4.413, 22.291], [5.582, 6.854, 22.342], [5.548, 8.572, 18.638], [5.583, 9.662, 22.288], [5.656, 0.581, 18.409], [2.25, 2.116, 14.843], [9.083, 8.614, 18.767], [3.844, 9.998, 18.255], [7.079, 6.019, 16.501], [0.268, 4.685, 18.299], [0.328, 4.453, 20.334], [0.326, 7.176, 20.529], [0.336, 9.704, 20.33], [9.102, 0.589, 18.429], [2.084, 9.659, 22.285], [5.585, 7.45, 16.914], [3.829, 4.454, 20.336], [3.822, 4.838, 18.209], [0.329, 1.928, 20.528], [7.268, 4.802, 18.191], [2.104, 8.526, 18.603], [3.829, 7.174, 20.532], [9.077, 4.413, 22.29], [9.133, 5.845, 18.059], [7.334, 7.172, 20.523], [2.027, 1.918, 17.116], [8.922, 7.156, 16.334], [5.855, 5.975, 13.759], [2.083, 1.601, 22.338], [3.832, 0.455, 21.913], [5.625, 2.072, 17.006], [9.075, 6.857, 22.349], [7.439, 8.554, 16.794], [9.314, 2.599, 15.164], [9.092, 3.253, 18.571], [3.835, 9.699, 20.331], [7.33, 5.706, 21.918], [9.078, 3.043, 20.816], [7.296, 3.397, 16.734], [0.266, 0.854, 16.721], [3.931, 6.242, 16.682], [7.434, 0.92, 16.628], [7.328, 0.457, 21.917], [9.079, 8.293, 20.814], [2.022, 0.508, 18.514], [2.077, 4.409, 22.29], [9.083, 9.666, 22.282], [1.868, 5.831, 18.015], [0.408, 4.016, 14.801], [2.079, 8.29, 20.814], [5.579, 5.905, 18.501], [9.763, 5.464, 15.434], [5.537, 3.361, 18.643], [5.577, 1.606, 22.344], [5.578, 3.045, 20.816], [5.582, 8.291, 20.815], [2.073, 6.851, 22.344], [7.33, 9.702, 20.333], [0.325, 5.705, 21.92], [7.422, 9.923, 18.242], [2.16, 3.307, 18.698], [2.08, 3.043, 20.814], [3.826, 5.704, 21.921], [1.922, 7.551, 14.801], [9.077, 1.606, 22.343], [7.33, 4.45, 20.335], [10.747, 9.76, 18.192], [0.535, 3.399, 16.791], [10.695, 8.224, 16.753], [3.83, 8.78, 16.642], [9.029, 1.998, 16.925], [3.822, 0.931, 16.758], [3.898, 3.494, 16.68], [3.598, 3.36, 14.691], [5.213, 2.241, 14.926], [4.718, -0.149, 14.314], [7.579, 4.483, 14.673], [5.686, 8.322, 14.83], [6.638, 7.953, 12.29]]}, "run_times": ["melt and quench of 2 cells with the learned potential PET-MAD, 64 runs (155 atoms): 2,238 to 5,243 s each on 4 vCPUs (AMD EPYC, Intel Xeon).", "r²SCAN relaxation, 128 runs (155 atoms): 98 to 640 s each on 16 vCPUs (AMD EPYC, Intel Xeon).", "HSE06 single point, 4 runs (155 atoms): 400 to 647 s each on 16 vCPUs (AMD EPYC)."]}